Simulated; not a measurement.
{"formula": "FePd2Te6", "space_group": "C2/m", "property": "magnetic ground state among collinear orders", "method": {"name": "r²SCAN+rVV10", "program": "dft", "known_error": "On metals of V to Ni other than oxides and halides in our tests, it told rightly whether a magnet has a net moment or is an antiferromagnet in 82 of 96, made strong magnets' net moments 14% too large on average, and gave moments to 13 of 22 that have no magnetic order. Its competing phases and elements may have used any of our builds. Put on one zero, their energies agreed within 0.13 meV per atom in nine of ten, but about one magnetic run in fifty ended in another state."}, "notes": ["The moments are spins alone, and a site's is that within a sphere whose radius is about 0.4 of its atom's shortest bond.", "The values with spin–orbit coupling rest on a further run, with no atom moved and the spins started along c. All the others leave it out.", "Plain r²SCAN's moments in the antiferromagnetic metals that we tested were about right where the measured ones are large, but 1 to 2 μB too high where those are about 2 μB or less. Plain r²SCAN also gives moments, small or large, to many metals that have no magnetic order."], "caution": "Some of these results are doubtful; see the notes after them.", "values": {"magnetic_order": "antiferromagnetic", "kind_of_order_is_decided_in_this_method": true, "net_moment_μB_per_formula_unit": 0.0, "site_moments_μB": {"Fe": [2.69, -2.69]}, "with_spin_orbit": {"sizes_of_spin_moments_μB": {"Fe": 2.68}}, "without_it_on_the_same_k_points": {"sizes_of_spin_moments_μB": {"Fe": 2.67}}, "list_of_orders": [{"order": "the ground state's order (spins opposed in all of the Fe–Fe pairs at 3.99 Å, half at 6.66 Å and none at 8.74 Å)", "energy_meV_per_magnetic_atom": -11.9}, {"order": "spins opposed in all of the Fe–Fe pairs at 3.99 Å, half at 6.66 Å and all at 8.74 Å", "energy_meV_per_magnetic_atom": -2.3}, {"order": "parallel spins", "energy_meV_per_magnetic_atom": 0}, {"order": "spins opposed in none of the Fe–Fe pairs at 3.99 Å, none at 6.66 Å and all at 8.74 Å", "energy_meV_per_magnetic_atom": 5.1}]}, "structure": {"cell": {"a": 12.72, "b": 4.001, "c": 8.708, "beta": 94.35}, "sites": [["Fe", "2a", 0, 0, 0], ["Pd", "4i", 0.3343, 0, 0.668], ["Te", "4i", 0.1353, 0, 0.5324], ["Te", "4i", 0.195, 0, 0.1304], ["Te", "4i", 0.4673, 0, 0.1942]], "relaxed_in": "r²SCAN+rVV10", "starting_structure": "a calculated one from the Alexandria database"}, "ground_state": {"method": "r²SCAN+rVV10", "program": "dft", "energy_above_hull_meV_per_atom": 30}, "notes_on_the_results": {"notes": ["By their coarse meshes of k-points, the list's energies can be several meV off.", "Spins are opposed in all of the Fe–Fe pairs at 4.00 Å. The spins form alternating (110) layers, 3.8 Å apart.", "This is the lowest state found from seven collinear starts. The list's distances and energies, per Fe, are from rougher runs with fewer k-points, on the structure relaxed from parallel spins. With the two compared states relaxed and with the full k-points, this state lies 12.2 meV per Fe below parallel spins. The list leaves out further states, from +6.9 up."]}}